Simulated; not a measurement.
{"formula": "CaMg3Pd2", "space_group": "P6/mmm", "property": "optical response and colour of a metal", "method": {"name": "r²SCAN", "program": "dft", "known_error": "In our tests on 21 metals, its reflectance near 633 nm missed the measured one by 4 percentage points in the median, but by 19 to 28 in copper, TiN and AuAl₂, and in an earlier test by 38 in VN."}, "notes": ["The spectrum is that of independent particles, without local fields or spin–orbit coupling. The free electrons' damping isn't calculated, but taken as 0.1 eV. The transitions between bands are smeared by 0.1 eV, and their lifetimes, which would smooth peaks and dips, are left out.", "A reflectance is a flat surface's at normal incidence, and the colour is that of its mirror reflection in daylight. They and ε are means over polarisations. The film is free-standing and has that mean ε, and the sunlight is AM1.5G. The sphere is far smaller than the wavelength, and a value for a range is a mean over photon energy.", "These are the figures of the magnetic order that is given, and can change much with that order. The plasma energy and colour can be far off if the moments are false.", "The lowest plasmon is taken as the first energy at which ε₁ rises through zero with an ε₂ under 2, or under 5 if that zero is sharp. The strongest peak of energy loss can lie far higher."], "caution": "The crystal's structure or ground state is in some doubt; see the notes after the results.", "values": {"unscreened_plasma_energy_of_free_electrons_eV": 5.62, "least_unscreened_plasma_energy_over_polarisations_eV": 4.69, "polarisation_of_plasmon_and_onset": "along c", "lowest_plasmon_eV": 7.55, "interband_onset_eV": null, "reflectance_percent": {"450 nm": 50, "550 nm": 77, "633 nm": 80, "650 nm": 80}, "permittivity_at_633_nm": {"ε1": -14, "ε2": 6.6}, "interband_ε2": {"0.5 eV": 51, "0.75 eV": 60, "1 eV": 35, "1.25 eV": 24, "1.5 eV": 13, "2 eV": 5.8, "3 eV": 4.9, "5 eV": 3.5}, "plasmonic_quality_−ε1/ε2_at_633_nm": 2.1, "colour_CIELAB": {"L*": 90, "a*": -4, "b*": 21, "C*": 21}, "sunlight_absorbed_by_an_opaque_piece_percent": 25, "daylight_through_a_10_nm_film_percent": 52, "width_of_hyperbolic_range_eV": 0.0, "absorption_of_a_small_sphere_in_water_um2_per_um3": {"400 to 700 nm": 39, "700 to 1350 nm": 3.1}, "mean_interband_ε2_from_800_to_2500_nm": 36}, "structure": {"cell": {"a": 5.849, "c": 4.221}, "sites": [["Ca", "1a", 0, 0, 0], ["Mg", "3g", 0.5, 0, 0.5], ["Pd", "2c", "1/3", "2/3", 0]], "relaxed_in": "r²SCAN", "starting_structure": "a calculated one from the Alexandria database"}, "ground_state": {"method": "r²SCAN", "program": "dft", "energy_above_hull_meV_per_atom": 62, "magnetic_order": "ferromagnetic", "kind_of_order_is_decided_in_this_method": false}, "notes_on_the_results": {"notes": ["The free electrons' plasma energy is 5.62 eV (4.7 across c and 7.1 along c). The plasmon is given for light polarised along c, where the crystal conducts best. With the transitions between bands, the lowest plasmon lies at 7.55 eV, where that polarisation's ε₁ rises through zero and ε₂, with the free electrons' part, is 1.2. By axis, the lowest plasmons are: 7.52 eV across c and 7.55 eV along c.", "Up to 8 eV, the mean ε₂ of the transitions between bands has a local peak of 5.4 at 3.8 eV. For light polarised along c, the ε₂ of the transitions between bands is already over 1 at 0.3 eV, the lowest energy that is looked at, so no onset is given. A clear window, in which it stays under 1 just above the plasmon, is looked for only where the plasmon lies under 5 eV.", "At 633 nm, by axis, ε is −12 + 7.6i across c and −17 + 4.6i along c. Depending on the polarisation, it reflects 75% across c and 89% along c, a contrast of 13 points by the unrounded values.", "Between 0.5 and 5 eV, a small sphere of it in water absorbs with its most prominent peak at 2.70 eV, where its cross-section for each volume is 66 μm² per μm³ and ε is −4.5 + 3.3i for the polarisation that absorbs most. By 5 eV that cross-section has risen further, to 127. The sphere's plasmon needs ε₁ near −3.5 and a small ε₂.", "From 7.87 eV to 8 eV, the highest that is looked at, ε₁ is negative for one polarisation and positive for another. But to count as hyperbolic it has to be larger in size than ε₂ in both, and no such range is 0.05 eV wide. Within that stretch it comes nearest at 7.99 eV, where ε is −0.08 + 1.7i across c and 0.50 + 1.3i along c.", "The remaining notes are on the crystal's structure and ground state.", "The magnetic order is undecided, since no order with opposed spins was tried. DFT often gives a metal weak moments that the real one lacks, so this one's may not be real."]}, "run_times": {"this_property": ["r²SCAN single point with independent-particle optics (6 atoms, 972 k-points, 92 bands, k·p interpolation between the k-points, spin-polarised): 70 s on 4 vCPUs (AMD EPYC)."]}}